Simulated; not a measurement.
{"formula": "Mg2InNbN4", "space_group": "Pmn2_1", "property": "dielectric response", "method": {"name": "r²SCAN perturbation theory, at 0 K", "program": "dft", "known_error": "In our tests against measurements, in r²SCAN, electronic permittivities over 5, in transition metals' compounds, were typically 16% too high (12 crystals), and static ones under 20 in those compounds were 13% off (10, mostly measured at room temperature)."}, "notes": ["The indices and the reflectance, at normal incidence, hold well below the gap and above the vibrations, and the polarisability is by Clausius and Mossotti's relation. A single permittivity is a mean over directions, and the single index and the reflectance follow from the mean electronic permittivity. The principal indices are listed lowest first, and the birefringence is their spread.", "Tensors have x along a and y in the plane of a and b, and a Born tensor is that of the atom at its site's listed position, with a row for each direction of the field. An element's sites are numbered in the structure's order.", "The listed frequencies are harmonic, at Γ and transverse, with each degenerate set given once. Stability away from Γ wasn't calculated.", "The static permittivity is for a cell that keeps its shape, so it leaves out any part from a piezoelectric strain.", "The remaining notes are on the crystal's structure and ground state.", "The gap in r²SCAN is typically 20 to 30% too narrow, by our tests."], "caution": "Some of these results are doubtful; see the notes after them.", "values": {"static_permittivity": 10.7, "electronic_permittivity": 5.45, "ionic_permittivity": 5.26, "refractive_index": 2.33, "principal_refractive_indices": [2.205, 2.388, 2.405], "birefringence": 0.2, "reflectance_below_the_gap": 0.16, "electronic_polarisability_Å3_per_formula_unit": 15.6, "static_permittivity_tensor": [[11.1, 0, 0], [0, 8.78, 0], [0, 0, 12.3]], "electronic_permittivity_tensor": [[5.78, 0, 0], [0, 4.86, 0], [0, 0, 5.7]], "born_charges_e": [{"site": "Mg", "mean": 2.05, "tensor": [[1.73, 0.12, -0.13], [-0.08, 2.36, -0.11], [0.2, 0.29, 2.07]]}, {"site": "In", "mean": 3.03, "tensor": [[3.61, 0, 0], [0, 2.19, -0.11], [0, 0.66, 3.28]]}, {"site": "Nb", "mean": 3.59, "tensor": [[4.11, 0, 0], [0, 2.72, 0.2], [0, -0.77, 3.93]]}, {"site": "N1", "mean": -2.53, "tensor": [[-1.75, 0, 0], [0, -3.2, 0.56], [0, 1.0, -2.64]]}, {"site": "N2", "mean": -2.64, "tensor": [[-1.67, 0, 0], [0, -1.74, -0.26], [0, -0.1, -4.53]]}, {"site": "N3", "mean": -2.78, "tensor": [[-3.88, -0.97, -0.64], [-0.49, -2.35, -0.36], [-0.42, -0.22, -2.1]]}], "infrared_active_frequencies_cm-1": [119, 125, 166, 175, 178, 181, 191, 249, 287, 295, 319, 325, 342, 351, 354, 355, 452, 458, 459, 475, 484, 498, 505, 512, 513, 524, 539, 550, 627, 637, 650, 661, 710, 792, 803], "permittivity_that_each_adds": [0.02, 0.0, 0.01, 0.26, 0.03, 0.32, 0.07, 0.01, 0.05, 0.07, 0.08, 0.14, 0.25, 0.02, 0.01, 0.01, 0.05, 0.04, 0.86, 0.08, 0.14, 0.15, 0.3, 0.0, 0.07, 0.01, 0.35, 0.01, 0.99, 0.12, 0.49, 0.09, 0.18, 0.0, 0.0], "other_optical_frequencies_cm-1": [100, 187, 227, 240, 310, 449, 471, 499, 531, 664], "highest_polar_longitudinal_frequency_cm-1": 806}, "structure": {"cell": {"a": 6.859, "b": 5.931, "c": 5.389}, "sites": [["Mg", "4b", 0.2488, 0.1661, 0], ["In", "2a", 0, 0.3347, 0.4992], ["Nb", "2a", 0, 0.6707, 0.9949], ["N", "2a", 0, 0.3538, 0.0951], ["N", "2a", 0, 0.6785, 0.6355], ["N", "4b", 0.2335, 0.8289, 0.1095]], "relaxed_in": "r²SCAN", "starting_structure": "a calculated one from the Alexandria database"}, "ground_state": {"method": "r²SCAN", "program": "dft", "energy_above_hull_meV_per_atom": 34, "magnetic_order": "none"}, "notes_on_the_results": {"notes": ["The k-mesh may be coarse for the vibrations. It wasn't refined further, since a small error in their forces would change the static permittivity by under 4%.", "Of the 5.26 that the ions add to the mean permittivity, 0.99 comes from the vibration at 627 cm⁻¹ (kinetic energy 84% N and 15% Nb), 0.86 from that at 459 cm⁻¹ (76% N and 19% Mg) and 0.49 from that at 650 cm⁻¹ (88% N and 11% Nb). The lowest vibration that adds 0.1 or more is at 175 cm⁻¹ (49% In, 24% Mg, 17% N and 11% Nb), and adds 0.26. The polar vibrations' mean frequency, weighted by what each adds and taken over inverse squares, is 359 cm⁻¹.", "The lowest optical vibration's kinetic energy is 70% In and 20% Nb, and the highest one's 98% N."]}, "run_times": {"this_property": ["r²SCAN DFPT Γ-point phonons, permittivity and Born charges with their ground state (16 atoms, 48 k-points, further k-points of its own for the field's response): 42 s on 16 vCPUs (Intel Xeon)."]}}